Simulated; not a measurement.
{"formula": "Mg4TeSe3", "space_group": "R3m", "property": "vacancy", "of": {"defect": "Mg vacancy", "site": ["Mg", "3a", 0, 0, 0], "charge": 0}, "method": {"name": "r²SCAN+rVV10 supercell, relaxed in a fixed cell", "program": "dft", "known_error": "In 25 pure metals the vacancy's energy was 0.3 eV from the measured one on average and up to 1.1 eV off, and five vacancies other than O's in compounds with a gap were 0.2 to 1.1 eV too low; no alloy or metallic compound was checked, and of magnetic compounds only two oxides, whose O vacancies were 0.3 and 0.9 eV too high."}, "notes": ["It is in a supercell of 64 atoms that repeats every 11.3 Å.", "In the compound the chemical potential of Mg is at most its element's, and wherever it is lower, the vacancy costs less by as much.", "Only the neutral defect was calculated, though in a crystal with a gap a charged one may cost less.", "An element's sites are numbered in the order in which the structure lists them.", "The values leave out spin–orbit coupling.", "The remaining notes are on the crystal's structure and ground state.", "The gap in r²SCAN+rVV10 is typically 20 to 30% too narrow, by our tests.", "With spin–orbit coupling a gap in r²SCAN+rVV10 is usually too narrow, so it needn't be nearer the real one than the gap without."], "values": {"formation_energy_with_its_atom_put_in_its_element_eV": 3.84, "the_same_with_no_atom_moved_eV": 4.35, "element_as": "hcp Mg (space group P6_3/mmc)", "change_of_net_moment_muB": 2.0}, "structure": {"cell": {"a": 4.278, "c": 42.023}, "sites": [["Mg", "3a", 0, 0, 0], ["Mg", "3a", 0, 0, 0.2403], ["Mg", "3a", 0, 0, 0.4936], ["Mg", "3a", 0, 0, 0.7467], ["Te", "3a", 0, 0, 0.3065], ["Se", "3a", 0, 0, 0.0611], ["Se", "3a", 0, 0, 0.5547], ["Se", "3a", 0, 0, 0.8078]], "relaxed_in": "r²SCAN+rVV10", "starting_structure": "a calculated one, made by putting other elements into a structure from the Materials Project or the Crystallography Open Database and relaxing it with the learned potential PET-OMat"}, "ground_state": {"method": "r²SCAN+rVV10", "program": "dft", "energy_above_hull_meV_per_atom": 37, "magnetic_order": "none"}, "notes_on_the_results": {"notes": ["Of the sites that DFT relaxed, the cheapest is Mg1.", "Relaxing moves the nearest atoms: 1 Se by 0.12 Å inwards; 3 Te by 0.27 to 0.45 Å inwards. The distances that shorten by 0.4 Å or more, to under 3.6 Å, are 2 Te–Te from 4.28 to 3.55 Å.", "The crystal's gap in r²SCAN+rVV10 is 2.17 eV, and the vacancy leaves 2.0 empty states in it, about 0.4 eV above the valence band (from 0.1 to 0.6 eV in this cell).", "A learned potential (PET-OMat) gave DFT its first guesses, and found no other low minimum by pushing the atoms around this vacancy. From the undistorted crystal, DFT reached the same energy. Six further starting structures for DFT, on three of the sites, had a new bond between two of the vacancy's anions. Those gave no clearly lower form. Also relaxed: Mg1 from a starting structure with bonded anions, 0.18 eV higher (its largest move is Te's 0.68 Å and its shortest new contact is Te–Te at 2.93 Å); Mg2 from its first guess, 0.65 eV higher (its largest move is Te's 0.43 Å); Mg4 from its first guess, 0.69 eV higher (its largest move is Mg's 0.17 Å); Mg3, 0.85 eV higher; Mg1 from a starting structure with bonded anions, 0.89 eV higher; Mg2 from a starting structure with bonded anions, 1.53 eV higher; Mg4 from a starting structure with bonded anions, 1.94 eV higher; Mg2 from a starting structure with bonded anions, 1.96 eV higher; Mg4 from a starting structure with bonded anions, 2.22 eV higher. A hybrid might put the form with bonded anions lowest, since a functional without exact exchange favours holes that are spread out. HSE with 34.5% exact exchange and spin–orbit coupling puts the Te–Te pair of CdTe's Cd vacancy 0.52 eV under the tetrahedral form (Kavanagh et al., arXiv:2103.00984)."]}, "run_times": {"this_property": ["The learned potential PET-OMat, relaxations of a supercell with a vacancy (63 atoms, 4 defect positions): 30 s on 16 vCPUs (AMD EPYC).", "r²SCAN+rVV10 relaxation in a fixed cell, 19 runs (4 k-points): from 27 s (63 atoms, 5 steps) to 1.9 min (63 atoms, spin-polarised, 5 steps) on 16 vCPUs, summing to 25 min.", "r²SCAN+rVV10 single point, 33 runs (63 atoms): from 14 s (4 k-points) to 7.0 min (12 k-points, spin-polarised) on 16 vCPUs, summing to 44 min.", "r²SCAN+rVV10 single point, 2 runs (8 atoms): 8 s (32 k-points) and 13 s (96 k-points) on 4 vCPUs (Intel Xeon 6975P-C).", "Together these used 19 vCPU-hours.", "Its runs, timed or not, include those on the perfect crystal, but not any shared ones behind its element's energy."]}}